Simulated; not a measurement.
{"formula": "Ra2La4CuPtO10", "space_group": "Cmmm", "property": "magnetic ground state among collinear orders", "method": {"name": "r²SCAN+U (U = 3 eV on Cu)", "program": "dft", "known_error": "It can choose the wrong order, or give one to a crystal that really has none, and on three antiferromagnets of divalent Cu in our tests, r²SCAN with a U made the strongest coupling 1.3 to 1.9 times the measured one."}, "notes": ["The moments are spins alone, and a site's is that within a sphere whose radius is about 0.4 of its atom's shortest bond.", "A label such as O2 counts that element's sites, in the structure's order.", "The values with spin–orbit coupling rest on a further run, with no atom moved and the spins started along c. All the others leave it out.", "Nearly all the compounds of Ra from which the hull is built are copies of like elements' compounds, so a missing competing phase is likelier than usual.", "In our tests on ten oxides and oxychlorides of divalent Cu, the gap in r²SCAN with a U missed measured ones by 0.4 eV on average, and was from 1.0 too narrow to 0.4 too wide.", "With spin–orbit coupling a gap in r²SCAN+U is usually too narrow, so it needn't be nearer the real one than the gap without.", "Where Cu is beyond divalent, the gap and the moments can be false: r²SCAN with a U gave both to LaCuO₃, whose films are paramagnetic metals (Wang et al., arXiv:2504.07369, 2025)."], "caution": "Some of these results are doubtful; see the notes after them.", "values": {"magnetic_order": "ferromagnetic", "kind_of_order_is_decided_in_this_method": false, "net_moment_μB_per_formula_unit": 1.0, "magnetisation_T": 0.041, "site_moments_μB": {"Cu": 0.62, "O2": 0.09}, "with_spin_orbit": {"sizes_of_spin_moments_μB": {"Cu": 0.62}, "net_spin_moment_μB_per_formula_unit": 1.0}, "without_it_on_the_same_k_points": {"sizes_of_spin_moments_μB": {"Cu": 0.62}, "net_spin_moment_μB_per_formula_unit": 1.0}, "list_of_orders": [{"order": "spins opposed in none of the Cu–Cu pairs at 5.95 Å and half at 6.92 Å", "energy_meV_per_magnetic_atom": -0.1}, {"order": "parallel spins", "energy_meV_per_magnetic_atom": 0}, {"order": "spins opposed in none of the Cu–Cu pairs at 5.95 Å and all at 6.92 Å", "energy_meV_per_magnetic_atom": 0.0}, {"order": "spins opposed in all of the Cu–Cu pairs at 5.95 Å and all at 6.92 Å", "energy_meV_per_magnetic_atom": 0.1}]}, "structure": {"cell": {"a": 9.737, "b": 9.83, "c": 5.947}, "sites": [["Ra", "4e", 0.25, 0.25, 0], ["La", "4h", 0.173, 0, 0.5], ["La", "4j", 0, 0.3223, 0.5], ["Cu", "2a", 0, 0, 0], ["Pt", "2b", 0.5, 0, 0], ["O", "4f", 0.25, 0.25, 0.5], ["O", "8n", 0, 0.1358, 0.2417], ["O", "8o", 0.3583, 0, 0.2468]], "relaxed_in": "r²SCAN+U (U = 3 eV on Cu)", "starting_structure": "a guess, made by putting other elements into another crystal's structure, with its cell estimated from like compounds, by learned potentials and a fit to DFT's volumes"}, "ground_state": {"method": "r²SCAN+U", "program": "dft", "energy_above_hull_meV_per_atom": 0}, "notes_on_the_results": {"notes": ["By their coarse meshes of k-points, the list's energies can be several meV off.", "The lowest orders that were compared lie within 1 meV per magnetic atom of each other, so in this method the crystal would order only below about 10 K, if at all, unless other pairs of spins couple more strongly.", "The magnetic order is undecided, since the lowest states are too close to rank with confidence. One of them has opposed spins and no net moment, and the values are for another.", "This is the lowest state found from seven collinear starts. The list's distances and energies, per Cu, are from rougher runs with fewer k-points, on the structure relaxed from parallel spins. With the full k-points, and relaxed only where that promised a gain, the best other state lies within 0.1 meV per Cu of it. The list leaves out further states, from +0.2 up.", "The electrons with a U may settle in several states, and this is the lowest that a search found in this cell."]}}